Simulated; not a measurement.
{"material": "NiSn with Cu on 5 of 10 Ni sites and Ga on 4 of 10 Sn sites", "family": "alloyed compounds of solder joints and wire bonds", "design": {"compound": "NiSn", "pad_additive": "Cu", "pad_percent": 50, "solder_additive": "Ga", "solder_percent": 40}, "formula": "Ni5Cu5Sn6Ga4", "started_from": "a structure of the plain compound from a list of calculated crystals, which a learned potential may have relaxed", "space_group_of_that_start": "P6_3/mmc", "method": "r²SCAN, at 0 K, with the cell and atoms relaxed and without spin–orbit coupling", "check_against_measurements": {"summary": "For plain compounds the change of volume passed its check against diffraction, where differences between two missed by 1.6 percentage points (root mean square, 106 crystals), or 2.1 for those of Fe and Co (19). So did an additive's effect on it in alloys without Fe or Co, missing by 0.8 in 10 series. The heat was compared with calorimetry on 52 crystals, and on 11 additions, whose effects it missed by 3.7 kJ for each mole of atoms, against a bar of 2.5, and the energy above rivals is unchecked.", "properties": {"change of volume": {"bar": "missed, with an error in an additive's effect of 1.01 percentage points in alloys with Fe or Co, the only ones that missed, against a bar of 1 and 1.7 for predicting no change", "least_change_taken_as_resolved": "2.2 percentage points"}, "heat of reaction": {"bar": "missed, with an error in a change of 11 kJ for each mole of atoms, against a bar of 8 and 27 for predicting no change", "least_change_taken_as_resolved": "11.1 kJ/mol of atoms"}}}, "warnings": "The compound is in the lowest of the ordered structures that were tried, which isn't always the one that is known, and it may form only when hot or under pressure. Most measured compounds of Cu, Ni, Fe and Co give out more heat than is calculated, so a positive heat needn't mean that one doesn't form. The rivals are the elements and a list of binary compounds, calculated in the same way, with no solid solutions or ternary compounds. Phonons aren't tested.", "volume_change_on_forming_from_the_solid_elements_percent": -7.63, "heat_of_formation_kJ_per_mole_of_atoms": -13.1, "energy_above_its_rivals_kJ_per_mole_of_atoms": 8.62, "rivals_lowest_mixture_by_shares_of_the_atoms": {"Cu": 0.067, "CuSn": 0.367, "Ni2Ga3": 0.333, "NiSn": 0.233}, "largest_move_of_an_atom_on_relaxing_angstrom": 0.35, "largest_strain_of_the_cells_shape_percent": 6.9, "passes_the_test_of_stability": false, "test_of_stability": "On relaxing, no atom moves by over 0.6 Å and the cell's shape strains by at most 12%. The crystal also lies at most 5 kJ for each mole of atoms above its rivals, or, if the compound without additives already lies above its own rivals, at most 5 kJ more than that.", "volume_cubic_angstrom_per_atom": 16.253, "density_g_per_cm3": 8.185, "structure_before_relaxing": {"cell_angstrom": [[6.2955, 0.0, 0.0], [0.0, 6.7554, 0.0], [-0.2548, -3.3777, 7.654]], "symbols": ["Cu", "Ni", "Ga", "Sn", "Cu", "Ni", "Sn", "Ga", "Cu", "Ni", "Ga", "Sn", "Cu", "Ni", "Sn", "Ga", "Cu", "Ni", "Sn", "Sn"], "fractional_positions": [[0.6, 0.3, 0.6], [0.3, 0.4, 0.8], [0.25, 0.08333, 0.5], [0.95, 0.51667, 0.7], [0.4, 0.7, 0.4], [0.1, 0.8, 0.6], [0.05, 0.48333, 0.3], [0.75, 0.91667, 0.5], [0.2, 0.1, 0.2], [0.9, 0.2, 0.4], [0.85, 0.88333, 0.1], [0.55, 0.31667, 0.3], [0.8, 0.9, 0.8], [0.5, 0.0, 0.0], [0.45, 0.68333, 0.7], [0.15, 0.11667, 0.9], [0.0, 0.5, 0.0], [0.7, 0.6, 0.2], [0.65, 0.28333, 0.9], [0.35, 0.71667, 0.1]]}, "structure_after_relaxing": {"cell_angstrom": [[6.4571, -0.2125, -0.0233], [-0.2227, 6.5137, -0.273], [-0.1746, -3.5625, 7.8882]], "symbols": ["Cu", "Ni", "Ga", "Sn", "Cu", "Ni", "Sn", "Ga", "Cu", "Ni", "Ga", "Sn", "Cu", "Ni", "Sn", "Ga", "Cu", "Ni", "Sn", "Sn"], "fractional_positions": [[0.57695, 0.24484, 0.57618], [0.28262, 0.34864, 0.78354], [0.20398, 0.08377, 0.48134], [0.95861, 0.49992, 0.69044], [0.42305, 0.75516, 0.42382], [0.11817, 0.83819, 0.6188], [0.04139, 0.50008, 0.30956], [0.79602, 0.91623, 0.51866], [0.18887, 0.09161, 0.19416], [0.88183, 0.16181, 0.3812], [0.82891, 0.8897, 0.08196], [0.5657, 0.33425, 0.30229], [0.81113, 0.90839, 0.80584], [0.5, 0.0, 0.0], [0.4343, 0.66575, 0.69771], [0.17109, 0.1103, 0.91804], [0.0, 0.5, 0.0], [0.71738, 0.65136, 0.21646], [0.63207, 0.29589, 0.90216], [0.36793, 0.70411, 0.09784]]}, "additives_sites": "One ordered arrangement, the lowest that the learned potential PET-MAD found on relaxing candidates. It also gave the starting volume.", "run_times": ["search of arrangements with the learned potential PET-MAD (20 atoms): 133 s on 16 vCPUs (AMD EPYC).", "r²SCAN relaxation of the cell, 2 runs (20 atoms): 912 to 1,297 s each on 16 vCPUs (Intel Xeon).", "r²SCAN bands in the DFT code (20 atoms): 98 s on 16 vCPUs (AMD EPYC)."]}